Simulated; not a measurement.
{"formula": "Cs2Rb3UO6", "space_group": "C2/m", "property": "magnetic ground state among collinear orders", "method": {"name": "r²SCAN", "program": "dft", "known_error": "On insulators without a U in our tests, it told rightly whether a magnet has a net moment or is an antiferromagnet in 124 of 135, missed measured ordered moments by 0.4 μB on average, and gave an order to 9 of 22 that really have none. Its competing phases and elements may have used any of our builds. Put on one zero, their energies agreed within 0.13 meV per atom in nine of ten, but about one magnetic run in fifty ended in another state."}, "notes": ["The moments are spins alone, and a site's is that within a sphere whose radius is about 0.4 of its atom's shortest bond.", "A label such as O1 counts that element's sites, in the structure's order.", "The values with spin–orbit coupling rest on a further run, with no atom moved and the spins started along c. All the others leave it out.", "The ground state's two gaps alone don't show whether spin–orbit coupling has inverted the bands.", "By the formula's charges, its anions' p bands have holes, which r²SCAN tends to spread too far. A real crystal would probably trap those, on single anions or between two, and so have a wider gap."], "caution": "Some of these results are doubtful; see the notes after them.", "values": {"magnetic_order": "ferromagnetic", "kind_of_order_is_decided_in_this_method": false, "net_moment_μB_per_formula_unit": 1.0, "magnetisation_T": 0.043, "site_moments_μB": {"U": 0.05, "O1": 0.14, "O2": 0.14}, "with_spin_orbit": {"net_spin_moment_μB_per_formula_unit": 0.62}, "without_it_on_the_same_k_points": {"net_spin_moment_μB_per_formula_unit": 1.0}, "list_of_orders": [{"order": "parallel spins", "energy_meV_per_magnetic_atom": 0}, {"order": "no moments", "energy_meV_per_magnetic_atom": 16.7}]}, "structure": {"cell": {"a": 7.066, "b": 12.145, "c": 6.731, "beta": 111.17}, "sites": [["Cs", "4g", 0, 0.1669, 0], ["Rb", "2c", 0, 0, 0.5], ["Rb", "4h", 0, 0.3391, 0.5], ["U", "2b", 0, 0.5, 0], ["O", "4i", 0.3307, 0, 0.1939], ["O", "8j", 0.1836, 0.3822, 0.201]], "relaxed_in": "r²SCAN", "starting_structure": "a calculated one from the Alexandria database"}, "ground_state": {"method": "r²SCAN", "program": "dft", "energy_above_hull_meV_per_atom": 57}, "notes_on_the_results": {"notes": ["By their coarse meshes of k-points, the list's energies can be several meV off.", "The magnetic order is undecided, since a rougher run with opposed spins, which are slight within the atomic spheres, ended near or below parallel spins and wasn't followed up. The values are for the lowest of the other states.", "No state is clearly lower than this one, of those found from seven collinear starts. The list's distances and energies, per O, are from rougher runs with fewer k-points, on the structure relaxed from parallel spins. With the two compared states relaxed and with the full k-points, the best other state lies 16.0 meV per O higher. One rougher run, whose opposed spins are slight within the atomic spheres, ended 0.1 meV per O below parallel spins, and isn't counted among the other states. So parallel spins may lead by less or not at all."]}}